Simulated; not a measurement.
{"formula": "Ca2RuIrSi2", "space_group": "P-4m2", "property": "relaxed structure and formation energy", "method": {"name": "r²SCAN", "program": "dft", "known_error": "On alloys and other crystals with few anions or none in our tests, it missed measured formation enthalpies by 0.05 eV per atom and volumes by 1.5% on average. Its competing phases and elements may have used one too. Put on one zero, their energies agreed within 0.13 meV per atom in nine of ten, but about one magnetic run in fifty ended in another state."}, "notes": ["A learned potential took the relaxation's first steps, and DFT finished it. No distortion of lower symmetry was looked for, except any that an order of spins or orbitals brings, so the crystal may be unstable against one.", "The values with spin–orbit coupling rest on a further run, with no atom moved. All the others leave it out.", "The hull is built from a list of measured and predicted phases of these elements, in the same method. Most of those were relaxed by a learned potential and then loosely by DFT, which in a few left the potential's cell as it was.", "In our tests the cohesive energies of 22 transition metals missed by 0.4 eV per atom on average, and a compound carries its elements' errors in proportion.", "The states at the Fermi level are averaged over about 0.1 eV.", "The formation energy is relative to fcc Ca, hcp Ru, fcc Ir and diamond Si.", "Our list of phases has no other structure of this formula, so none was compared."], "structure": {"cell": {"a": 4.187, "c": 6.781}, "sites": [["Ca", "2g", 0, 0.5, 0.3257], ["Ru", "1a", 0, 0, 0], ["Ir", "1b", 0.5, 0.5, 0], ["Si", "2g", 0, 0.5, 0.8239]], "relaxed_in": "r²SCAN", "before_relaxation": {"source": "a guess, made by putting other elements into another crystal's structure, and relaxing or resizing it with learned potentials", "space_group": "P-4m2", "cell": {"a": 4.167, "c": 6.986}, "sites": [["Ca", "2g", 0, 0.5, 0.3209], ["Ru", "1a", 0, 0, 0], ["Ir", "1b", 0.5, 0.5, 0], ["Si", "2g", 0, 0.5, 0.8297]]}}, "values": {"formation_energy_eV_per_atom": -0.821, "energy_above_hull_meV_per_atom": 0, "cohesive_energy_eV_per_atom": 5.31, "band_gap_eV": 0.0, "states_at_fermi_level_per_eV_per_atom": 0.45, "unenhanced_sommerfeld_coefficient_mJ_per_K2_per_mol_of_atoms": 1.05, "density_g_per_cm3": 6.0, "volume_Å3_per_atom": 19.82, "magnetic_order": "none", "formation_energy_with_spin_orbit_eV_per_atom": -0.811, "band_gap_with_spin_orbit_eV": 0.0, "states_at_fermi_level_with_spin_orbit_per_eV_per_atom": 0.44, "dimensions_of_bonding": 3, "is_polar": false, "nearest_neighbours_Å": {"Ir–Si": 2.41, "Ru–Si": 2.41, "Ca–Ru": 3.04}, "neighbours": {"Ca": "2 Ru at 3.04 Å, 2 Ir at 3.04 Å, 6 Si (4 at 3.13, 1 at 3.38 and 1 at 3.40 Å) and 4 Ca at 3.79 Å", "Ru": "4 Si at 2.41 Å, 4 Ir at 2.96 Å and 4 Ca at 3.04 Å", "Ir": "4 Si at 2.41 Å, 4 Ru at 2.96 Å and 4 Ca at 3.04 Å", "Si": "2 Ru at 2.41 Å, 2 Ir at 2.41 Å and 6 Ca (4 at 3.13, 1 at 3.38 and 1 at 3.40 Å)"}, "shortest_distances_of_other_pairs_Å": {"Si–Si": 3.8}, "lowest_mixture_of_other_formulas": [{"formula": "Ca3Ir2Si2", "space_group": "Pbcm", "share_of_atoms": 0.389, "formation_energy_eV_per_atom": -0.819, "structure_is_from": "Alexandria"}, {"formula": "CaRuSi", "space_group": "P4/nmm", "share_of_atoms": 0.333, "formation_energy_eV_per_atom": -0.721, "structure_is_from": "OQMD"}, {"formula": "CaRuIrSi2", "space_group": "I-4m2", "share_of_atoms": 0.278, "formation_energy_eV_per_atom": -0.927, "structure_is_from": "OQMD"}], "energy_above_that_mixture_meV_per_atom": -4}, "notes_on_the_results": {"notes": ["The relaxed crystal is itself among the listed phases, one built by analogy with a form of Sr₂RuIrSi₂.", "No lower state came from starting with parallel or opposed spins."]}, "run_times": {"relaxation_and_ground_state": ["The learned potential PET-MAD, first guess at the structure, which DFT may not use (6 atoms): 12 s on 4 vCPUs (AMD EPYC).", "r²SCAN single point, 11 runs: from 8 s (6 atoms, 294 k-points, light settings) to 46 s (12 atoms, 144 k-points, spin-polarised, light settings) on 4 vCPUs (AMD EPYC), summing to 3.8 min.", "r²SCAN relaxation (6 atoms, 300 k-points, 6 steps): 23 s on 4 vCPUs (AMD EPYC).", "r²SCAN single point with band energies (6 atoms, 384 k-points, bands at 186 k-points): 21 s on 4 vCPUs (AMD EPYC).", "r²SCAN single point with density of states (6 atoms, 245 k-points, 1,960-point k-mesh for the density of states): 13 s on 4 vCPUs (AMD EPYC).", "r²SCAN+SOC single point with density of states (6 atoms, 245 k-points, 1,960-point k-mesh for the density of states): 25 s on 16 vCPUs (AMD EPYC).", "Together these used 26 vCPU-minutes."]}}